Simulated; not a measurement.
{"formula": "ScCr2B2", "space_group": "I4/mmm", "property": "orbital make-up of the electronic states", "method": {"name": "r²SCAN, with Löwdin's projections of the states", "program": "our DFT code", "known_error": "In our tests on 61 crystals, our DFT code and VASP agreed within 0.05 eV on a centre and 1 point on a share nine times in ten, but another choice of orbitals often changes a share by 10 to 60% of itself, and typically moves a centre by 0.1 eV, or by 0.3 for an early metal's d and 0.7 for a metal's p."}, "notes": ["Our DFT code projects the states on free atoms' orbitals, made orthogonal by Löwdin's method, and our own script averages over energy, so counts and shares are approximate.", "A shell's centre is the mean energy of the middle 80% of its filled states, over all its element's atoms, and its marks are the means around their 10% and 90% points. Its count includes its share of the bonds, so a formally empty shell has one too.", "Energies are from the Fermi level, and states are counted down to −17 eV. A shell may have gaps between its marks, so its centre is a mean and needn't be a level. Weight in a distant band can pull a mark far out, and the centre too.", "Densities of states are of both spins, and are converged to about 5%, except beside narrow peaks and in dips. Those at the Fermi level are averaged over about 0.1 eV, so beside a steep edge they take in its tail.", "The rest of the states lies in shells that aren't named, such as most elements' outer s, or in no orbital, as between the atoms. Most metals' empty p shells aren't projected on, so their neighbours' counts and shares take in part of that weight.", "The d shell of Sc is wide enough to take in part of the neighbours' states, so its weight in the filled states and at the Fermi level can be too high.", "The remaining notes are on the crystal's structure and ground state.", "r²SCAN puts the magnetic metals Cr, Fe and Co too low in energy beside many of their compounds, so one that has been made can seem unstable, most of all where that element is among its competing phases."], "values": {"filled_shells": {"Sc 3d": {"electrons_per_atom": 1.8, "centre_eV": -2.72, "lower_mark_eV": -7.3, "upper_mark_eV": -1.0}, "Cr 3d": {"electrons_per_atom": 5.1, "centre_eV": -2.29, "lower_mark_eV": -4.8, "upper_mark_eV": -0.9}, "B 2p": {"electrons_per_atom": 2.6, "centre_eV": -3.3, "lower_mark_eV": -6.4, "upper_mark_eV": -1.2}}, "states_at_the_fermi_level_per_eV_per_atom": 0.21, "mean_states_per_eV_per_atom_in_ranges_from_the_fermi_level": {"−1.5 to 0 eV": 0.57, "−0.3 to 0 eV": 0.22, "0 to 0.3 eV": 0.24, "0 to 1.5 eV": 0.74}, "shares_at_the_fermi_level_percent": {"Cr 3d": 70, "B 2p": 18, "Sc 3d": 9, "the rest": 3}, "states_at_the_fermi_level_per_eV_per_atom_of_its_element": {"Sc 3d": 0.096, "Cr 3d": 0.37, "B 2p": 0.092}}, "structure": {"cell": {"a": 3.33, "c": 9.588}, "sites": [["Sc", "2a", 0, 0, 0], ["Cr", "4d", 0, 0.5, 0.25], ["B", "4e", 0, 0, 0.4061]], "relaxed_in": "r²SCAN", "starting_structure": "a calculated one from the Open Quantum Materials Database"}, "ground_state": {"method": "r²SCAN", "program": "our DFT code", "energy_above_hull_meV_per_atom": 120, "magnetic_order": "none"}, "notes_on_the_results": {"notes": ["Within 1.5 eV of the Fermi level the density of states, per eV and atom and averaged over about 0.1 eV, is highest (1.29) at +1.45 eV. Within 1.5 eV of the Fermi level it is lowest (0.21) at the Fermi level."]}, "run_times": {"this_property": ["Our DFT code, r²SCAN single point with density of states (5 atoms, 11×11×11 k-mesh, 21×21×21 k-mesh for the density of states): 22 s on 4 vCPUs (AMD EPYC)."]}}